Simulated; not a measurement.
{"formula": "Ca3NiC4", "space_group": "C2/m", "property": "optical response and colour of a metal", "method": {"name": "r²SCAN", "program": "dft", "known_error": "In our tests on 21 metals, its reflectance near 633 nm missed the measured one by 4 percentage points in the median, but by 19 to 28 in copper, TiN and AuAl₂, and in an earlier test by 38 in VN."}, "notes": ["The spectrum is that of independent particles, without local fields or spin–orbit coupling. The free electrons' damping isn't calculated, but taken as 0.1 eV. The transitions between bands are smeared by 0.1 eV, and their lifetimes, which would smooth peaks and dips, are left out.", "A reflectance is a flat surface's at normal incidence, and the colour is that of its mirror reflection in daylight. They and ε are means over polarisations. The film is free-standing and has that mean ε, and the sunlight is AM1.5G. The sphere is far smaller than the wavelength, and a value for a range is a mean over photon energy. The dip is the lowest clear local minimum from 390 to 750 nm, and its place is only rough.", "The lowest plasmon is taken as the first energy at which ε₁ rises through zero with an ε₂ under 2, or under 5 if that zero is sharp. The strongest peak of energy loss can lie far higher."], "caution": "The crystal's structure or ground state is in some doubt; see the notes after the results.", "structure": {"cell": {"a": 16.545, "b": 3.673, "c": 4.072, "beta": 96.41}, "sites": [["Ca", "2a", 0, 0, 0], ["Ca", "4i", 0.1777, 0, 0.7231], ["Ni", "2d", 0, 0.5, 0.5], ["C", "4i", 0.3303, 0, 0.7576], ["C", "4i", 0.4028, 0, 0.662]], "relaxed_in": "r²SCAN", "starting_structure": "a calculated one from the Open Quantum Materials Database"}, "values": {"unscreened_plasma_energy_of_free_electrons_eV": 2.96, "least_unscreened_plasma_energy_over_polarisations_eV": 2.32, "polarisation_of_plasmon_and_onset": "in the direction in which the crystal conducts best", "lowest_plasmon_eV": 4.07, "interband_onset_eV": null, "width_of_clear_window_above_plasmon_eV": 0.0, "reflectance_percent": {"450 nm": 27, "550 nm": 27, "633 nm": 24, "650 nm": 26}, "permittivity_at_633_nm": {"ε1": 2.4, "ε2": 4.5}, "dip_in_reflectance": {"wavelength_nm": 610, "reflectance_percent": 22}, "interband_ε2": {"0.5 eV": 14, "0.75 eV": 11, "1 eV": 10, "1.25 eV": 8.9, "1.5 eV": 6.7, "2 eV": 4.4, "3 eV": 4.7, "5 eV": 4.4}, "colour_CIELAB": {"L*": 57, "a*": -2, "b*": -2, "C*": 3}, "sunlight_absorbed_by_an_opaque_piece_percent": 64, "daylight_through_a_10_nm_film_percent": 56, "width_of_hyperbolic_range_eV": 0.0, "absorption_of_a_small_sphere_in_water_um2_per_um3": {"400 to 700 nm": 17, "700 to 1350 nm": 14}, "mean_interband_ε2_from_800_to_2500_nm": 10}, "ground_state": {"method": "r²SCAN", "program": "dft", "energy_above_hull_meV_per_atom": 64, "magnetic_order": "none"}, "notes_on_the_results": {"notes": ["The free electrons' plasma energy is 2.96 eV (3.4 at 6° from a, 3.0 along b and 2.3 nearly perpendicular to the ab plane). The plasmon is given for light polarised in the direction in which the crystal conducts best. That polarisation's ε₁ first rises through zero at 1.47 eV, but with an ε₂ of 13 that is too damped to count as a plasmon. The lowest zero that is sharp, or has little loss, is the plasmon at 4.07 eV.", "Up to 8 eV, the mean ε₂ of the transitions between bands has local peaks of 7.2 at 2.7 eV and 5.0 at 5.4 eV. For light polarised in the direction in which the crystal conducts best, the ε₂ of the transitions between bands is already over 1 at 0.3 eV, the lowest energy that is looked at, so no onset is given. It is over 1 at the plasmon, so no clear window, in which it would stay under 1, opens there.", "At 633 nm, by axis, ε is 0.26 + 2.2i along b, 1.6 + 8.3i nearly perpendicular to the bc plane and 5.4 + 3.1i at 6° from c. Depending on the polarisation, the reflectance runs from 17 to 37%, a contrast of 19 points by the unrounded values.", "Between 0.5 and 5 eV, a small sphere of it in water absorbs with its most prominent peak at 3.67 eV, where its cross-section for each volume is 43 μm² per μm³ and ε is −2.3 + 3.5i for the polarisation that absorbs most. The sphere's plasmon needs ε₁ near −3.5 and a small ε₂.", "From 2.64 eV to 4.07 eV, ε₁ is negative for one polarisation and positive for another, and that is the widest of several such stretches. But to count as hyperbolic it has to be larger in size than ε₂ in both, and no such range is 0.05 eV wide. Within that stretch it comes nearest at 3.56 eV, where ε is −3.1 + 4.2i at 14° from a and 4.4 + 2.2i at 21° from c.", "The remaining notes are on the crystal's structure and ground state.", "Started from a learned potential's guess instead, DFT relaxes the crystal into another form, with space group C2/m and 15.43 Å³ per atom, which is 4 meV per atom lower."]}, "run_times": {"this_property": ["r²SCAN single point with independent-particle optics (8 atoms, 512 k-points, 91 bands, k·p interpolation between the k-points): 93 s on 4 vCPUs (Intel Xeon)."]}}